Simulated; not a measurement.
{"formula": "MnB", "space_group": "Cmcm", "property": "dilute substitutional solute", "of": {"solute": "O", "on_the_site_of": "B"}, "method": {"name": "r²SCAN supercell, relaxed in a fixed cell and corrected for its strain", "program": "dft", "known_error": "In pure non-magnetic metals, plain r²SCAN missed 22 measured heats of solution by 0.13 eV on average and up to 0.5, 32 changes of volume by 0.6 Å³ and up to 3.8, with transition metals' the worst, and 18 bindings with a vacancy by 0.07 eV and up to 0.2, and all three heats at saturation were 0.3 to 0.7 eV too high; no compound was checked; no magnet was checked in this functional."}, "notes": ["One atom of O took the place of one of B in a ferromagnetic supercell of 96 atoms that repeats every 9.7 Å, and the atoms were relaxed in the fixed cell.", "The remaining notes are on the crystal's structure and ground state.", "r²SCAN can give a metal moments that are too large, or that the real one lacks, and can choose the wrong order."], "structure": {"cell": {"a": 2.972, "b": 7.625, "c": 2.945}, "sites": [["Mn", "4c", 0, 0.1441, 0.25], ["B", "4c", 0, 0.4316, 0.25]], "relaxed_in": "r²SCAN", "starting_structure": "a calculated one from the Materials Cloud three-dimensional crystals database, as copied in the data set Massive Atomic Diversity"}, "values": {"replaces": "B", "heat_of_solution_from_its_element_eV": 0.31, "chemical_potential_of_the_replaced_atom_for_that_heat_from_its_element_eV": -0.92, "heat_of_solution_at_saturation_eV": 4.13, "change_of_volume_Å3_per_solute_atom": 5.1}, "ground_state": {"method": "r²SCAN", "program": "dft", "energy_above_hull_meV_per_atom": 11, "magnetic_order": "ferromagnetic"}, "notes_on_the_results": {"notes": ["Its heat of solution on B is 0.31 eV, counted from O₂ molecules. That is for the growth of the host that favours the solute most, with a chemical potential, counted from the element at 0 K, of −0.92 eV for B, in equilibrium with elemental Mn. At saturation the heat on B is 4.13 eV, with chemical potentials, counted from the elements at 0 K, of −3.82 eV for O and −0.92 eV for B, in equilibrium with elemental Mn and solid Mn₄B₆O₁₃ (structure by analogy). That heat depends on how stable solid Mn₄B₆O₁₃ really is, for which only a predicted structure was used. The higher the heat at saturation, the less dissolves there. The other elements' sites weren't calculated, and may be cheaper.", "Relaxing moves the nearest atoms: 2 B by 0.15 Å outwards. The O ends 0.62 Å off the site, and as nearest neighbours has 5 Mn at 1.76 to 2.07 Å. By the cell's stress and the host's bulk modulus, each atom of O would swell the crystal by 5.1 Å³, or 61% of a mean atom's volume. For the fixed cell's strain, 0.02 eV has been taken off its energy there. For a large misfit, larger cells changed the heats by up to 0.2 eV in our three tests, and may change them by more. The O has next to no moment. It changes the crystal's net moment by +0.72 μB.", "No site between the atoms was calculated. The cell was relaxed again after the O had been pushed 0.3 Å off its place, so that no symmetry could hold it. That gained no more than 0.02 eV. A lower form may still have been missed. Zero-point motion and the entropy of vibrations are left out.", "The remaining notes are on the crystal's structure and ground state.", "The crystal lies 11 meV per atom above another structure of this formula, a measured one (COD 4003013) in space group Pnma."]}, "run_times": {"this_property": ["Choice of a supercell: 4 s on 16 vCPUs (AMD EPYC).", "r²SCAN single point (4 atoms, 4,608 k-points, spin-polarised): 39 s on 16 vCPUs (AMD EPYC).", "r²SCAN single point, 3 runs (spin-polarised): from 32 s (4 atoms, 4,608 k-points) to 5.0 min (96 atoms, 192 k-points) on 16 vCPUs (AMD EPYC), summing to 6.0 min.", "r²SCAN relaxation in a fixed cell, 3 runs (96 atoms, 3×3×3 k-mesh, spin-polarised): from 1.8 min (4 steps) to 6.2 min (8 steps) on 16 vCPUs (AMD EPYC), summing to 12 min.", "Together these used 5.0 vCPU-hours.", "Its runs, timed or not, include those on the perfect crystal, but not any shared ones behind its elements' energies and its competing phases."]}}